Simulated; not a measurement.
{"formula": "Cs3VOF5", "space_group": "I4mm", "property": "magnetic ground state among collinear orders", "method": {"name": "r²SCAN+U (U = 1 eV on V)", "program": "dft", "known_error": "On oxides and halides with a U in our tests, it told rightly whether a magnet has a net moment or is an antiferromagnet in 158 of 184, missed measured ordered moments by 0.3 μB on average, and gave an order to 10 of 11 that really have none. Its competing phases and elements may have used any of our builds. Put on one zero, their energies agreed within 0.13 meV per atom in nine of ten, but about one magnetic run in fifty ended in another state."}, "notes": ["The moments are spins alone, and a site's is that within a sphere whose radius is about 0.4 of its atom's shortest bond.", "In our tests on five chlorides and bromides, the gap in r²SCAN with a U was up to 1.5 eV too narrow. We have tested no fluoride, whose gap may be several eV too narrow.", "A U can give moments to a compound with one d electron that really has none, as it does the metal SrVO₃, and VO₂, whose ions really pair."], "caution": "Some of these results are doubtful; see the notes after them.", "structure": {"cell": {"a": 6.681, "c": 9.385}, "sites": [["Cs", "2a", 0, 0, 0], ["Cs", "4b", 0, 0.5, 0.2464], ["V", "2a", 0, 0, 0.4895], ["O", "2a", 0, 0, 0.3141], ["F", "2a", 0, 0, 0.7049], ["F", "8c", 0.204, 0.204, 0.5135]], "relaxed_in": "r²SCAN+U (U = 1 eV on V)", "starting_structure": "a calculated one from the Open Quantum Materials Database"}, "values": {"magnetic_order": "ferromagnetic", "kind_of_order_is_decided_in_this_method": false, "net_moment_μB_per_formula_unit": 1.0, "magnetisation_T": 0.056, "site_moments_μB": {"V": 0.75, "O": -0.1}, "list_of_orders": [{"order": "spins opposed in half of the V–V pairs at 6.66 Å and all at 6.68 Å", "energy_meV_per_magnetic_atom": -0.1}, {"order": "spins opposed in half of the V–V pairs at 6.66 Å and half at 6.68 Å", "energy_meV_per_magnetic_atom": 0.0}, {"order": "parallel spins", "energy_meV_per_magnetic_atom": 0}, {"order": "spins opposed in all of the V–V pairs at 6.66 Å and none at 6.68 Å", "energy_meV_per_magnetic_atom": 0.0}]}, "ground_state": {"method": "r²SCAN+U", "program": "dft", "energy_above_hull_meV_per_atom": 0}, "notes_on_the_results": {"notes": ["By their coarse meshes of k-points, the list's energies can be several meV off.", "The lowest orders that were compared lie within 1 meV per magnetic atom of each other, so in this method the crystal would order only below about 10 K, if at all, unless other pairs of spins couple more strongly.", "The magnetic order is undecided, since the lowest states are too close to rank with confidence. One of them has opposed spins and no net moment, and the values are for another.", "No state is clearly lower than this one, of those found from five collinear starts. The list's distances and energies, per V, are from rougher runs with fewer k-points, on the structure relaxed from parallel spins. With the full k-points, and relaxed only where that promised a gain, the best other state lies 0.1 meV per V lower. That is so slight that parallel spins are shown by convention. The gap depends on the order: in r²SCAN+U and on the same k-points, another state, with opposed spins and no net moment, has a gap that is 0.08 eV wider. The list leaves out the state without moments, which lies at +967.", "The electrons with a U may settle in several states, and this is the lowest that a search found in this cell."]}}